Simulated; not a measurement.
{"formula": "Y8NTe4S3", "space_group": "R-3m", "property": "Bader charges", "method": {"name": "r²SCAN, with Bader's analysis of the density", "program": "our DFT code", "known_error": "In our tests on over 100 crystals, our DFT code's and VASP's mean charges of an element differed by 0.01 e in the median, and by about 0.3 e at most, in perchlorates, where our DFT code's match a calculation with all the electrons."}, "notes": ["Sites are numbered by element in the order of the structure's list, and are given only where an element's atoms differ by 0.05 e or more.", "A Bader charge is not an oxidation state: in a salt it's usually smaller, and in an alloy it also counts how the atoms share the space.", "Our own script averages the atoms' charges, and gives any maximum of the density on a bond between two like atoms of a non-metal or metalloid to those atoms.", "Electrons between the atoms, as in an electride, count as an atom's unless the density has a maximum there.", "The values leave out spin–orbit coupling."], "structure": {"cell": {"a": 8.024, "c": 20.781}, "sites": [["Y", "6c", 0, 0, 0.2653], ["Y", "18h", 0.1535, 0.8465, 0.0646], ["N", "3a", 0, 0, 0], ["Te", "3b", 0, 0, 0.5], ["Te", "9d", 0.5, 0, 0.5], ["S", "9e", 0.5, 0, 0]], "relaxed_in": "r²SCAN", "starting_structure": "a calculated one from the Alexandria database"}, "values": {"mean_charges_e": {"Y": 1.66, "N": -2.18, "Te": -1.42, "S": -1.8}, "charges_of_unlike_sites_e": {"Te1": -1.37, "Te2": -1.44}, "mean_basin_volumes_Å3": {"Y": 16.3, "N": 19.4, "Te": 38.5, "S": 27.5}}, "ground_state": {"method": "r²SCAN", "program": "our DFT code", "energy_above_hull_meV_per_atom": 75, "magnetic_order": "none"}, "run_times": {"this_property": ["Our DFT code, r²SCAN single point with Bader charges (16 atoms, 700 k-points): 43 s on 16 vCPUs (Intel Xeon)."]}}